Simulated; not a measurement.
{"title": "On β-Si₃N₄(0001) with 6.0 F and 6.0 NH per nm², one Si atom takes 1 hfac in exchange for the surface's halide", "sort": "ligand exchange", "process": "A model of a step in thermal atomic layer etching. Materials and reagents are varied systematically, so this pair needn't be a known or workable etch.", "surface": "β-Si₃N₄(0001) with 6.0 F and 6.0 NH per nm². The reacting atom is one of the top Si atoms, chosen for its bonds to F. It starts with 3 N and 1 F as neighbours, of which 1 F is terminal.", "notation": "Each energy is that of its equation's right side less the left, so it's negative where energy is released. What isn't in square brackets is a gas. hfac is hexafluoroacetylacetonate.", "series": [{"series": "On fluorides and fluorinated surfaces, a metal atom takes 1 hfac in exchange for the surface's halide", "what_changes": "the surface", "here": "β-Si₃N₄(0001) with 6.0 F and 6.0 NH per nm²"}, {"series": "On β-Si₃N₄(0001) with 6.0 F and 6.0 NH per nm², one Si atom takes 1 of an anionic ligand in exchange for the surface's halide", "what_changes": "the ligand", "here": "hfac"}], "method": {"slab": "The slab was cut from the bulk crystal, with five atomic planes. Its lowest layers are held at the bulk's places, and their cut bonds are capped with H. Its top was annealed with the learned potential PET-MAD-S 1.6, and r²SCAN+rVV10 then chose among several forms. For this record DFT relaxed all but the 60 held atoms of the slab's 141 (Si₄₅N₆₀H₂₇F₉), in a periodic cell of 13.16 by 13.16 Å at 120° (1.50 nm²) that is 27.5 Å high.", "dft": "Plane-wave PAW DFT in our DFT code, with a cutoff of 570 eV (around which the plane waves fade out), the Γ point alone, Gaussian smearing of 0.02 eV and a dipole correction. Each gas is one molecule in a box, at the same cutoff. Structures were converged on r²SCAN+rVV10's own forces, to 0.03 eV/Å unless a doubt says otherwise, by our optimiser, in which a learned potential only chooses the next point. Each energy is then a single point with a search for lower electronic states, magnetic ones included. The values in HSE06-D3(BJ), rev-vdW-DF2, RPBE and ωB97M-V are such single points on r²SCAN+rVV10's structures, and not those methods' own minima or saddles. RPBE has no dispersion term, so can put a state that dispersion binds, as it does a large adsorbed molecule, far too high.", "search": "Each changed surface was searched with the potential PET-MAD-S 1.6, learned from r²SCAN without spin, with D3(BJ) added, in 144 relaxations from random starts, short hot dynamics, ligands placed anew and hops of anions. Only forms in which every ligand is whole and bonded to the reacting atom, and no other metal atom has moved by over 1.6 Å, were counted. Molecules' shapes and spins were searched with the learned potential OrbMol-v2. DFT relaxed the lowest one or few of each, and its own lowest is given. A lower form may exist."}, "known_errors": ["This sort missed our check against the temperatures at which chlorosilanes and TiCl₄ begin to etch fluoride powders, which tests only an order. Over 17 cases, the energy of an atom's whole removal from one flat face in r²SCAN+rVV10 put 28 of 38 like pairs (74%) in the measured order, where the mark was 75% and chance gives 50%. Those cases rest on seven slabs, and no other ligand or sort of surface was tested.", "A search with twice the effort and another seed led DFT to a form of one of the changed surfaces over 0.1 eV lower in 11 of 46 repeated cases (by up to 1.33 eV). Those repeats were made without any deeper search. On halides, slabs with 1.5 to 2.1 times the atoms changed 12 cases' energies by 0.076 eV on average (2.1% of their mean size), and by at most 0.22. VASP, on the same structures and where it found the same total moments, changed 26 cases' energies by 0.035 eV on average (1.3% of their mean size), and by at most 0.18. A finer k-mesh changed 24 cases' energies by 0.007 eV on average (0.2% of their mean size), and by at most 0.08.", "With two or more ligands on the atom, one search alone can miss a far lower form. ", "Molecules and crystals passed our check of the changes between like cases, against measured or tabulated enthalpies, which include the vibrations that these energies lack. r²SCAN+rVV10's mean errors, with their shares of the enthalpies' mean size, were 0.17 eV (5%) for 19 sublimations of halides, 0.10 eV (9%) for 13 gaseous dimers and adducts, 0.31 eV (33%) for 9 gas reactions that each exchange two to four F for Cl (half of it from InF₃ alone) and 0.33 eV (35%) for 4 reactions that form gaseous acetylacetonates. In the first two groups its values mostly lie above the enthalpies. On r²SCAN+rVV10's structures the four shares were 4, 8, 50 and 52% in HSE06-D3(BJ); 11, 10, 39 and 46% in rev-vdW-DF2; 43, 42, 41 and 53% in RPBE; 4, 5, 35 and 24% in ωB97M-V.", "Energies are electronic ones, extrapolated to no smearing, with no zero-point, thermal or entropy terms and no spin–orbit coupling. They hold for this slab and coverage, and the slab's size wasn't varied for this case.", "These are differences between minima. No barrier was calculated, nor any decomposition of the ligands, and each gas is the one written molecule, though some would condense or form larger ones."], "values": [{"quantity": "energy to take up the last ligand from its acid", "definition": "[the starting surface] + Hhfac → [the surface with 1 hfac on its Si atom and 1 F fewer] + HF", "eV": {"r²SCAN+rVV10": 0.62, "HSE06-D3(BJ)": 0.63, "rev-vdW-DF2": 0.7, "RPBE": 1.64, "ωB97M-V": 0.47}, "agreement": "The 4 methods with dispersion agree on the sign, and span 0.23 eV, or 37% of r²SCAN+rVV10's value. RPBE, without dispersion, has the same sign as r²SCAN+rVV10."}], "states": {"about": "All of these are r²SCAN+rVV10's, unless a key names another method. An atom's number is its place in the cell, and a bonded neighbour is any atom within about 1.3 times the sum of the covalent radii. A slab's gap and edges are those of the whole thin slab at its k-points, surface states and underside included, so they aren't the material's own. The dipole is the whole cell's, and is positive where its positive end is on top. Numbers differ from state to state. Positions are those of the reacting atom, its ligands and their bonded neighbours, or of the atoms around a vacancy, with the vacuum along +z.", "each": [{"state": "the starting surface", "formula": "Si₄₅N₆₀H₂₇F₉", "bonded_neighbours_Å": {"Si85": "F133 1.59, N99 1.69, N94 1.71, N79 1.72"}, "bonds_that_tie_it_to_the_surface_Å": {"Si85": [1.69, 1.71, 1.72]}, "bader_charges_e": {"Si85": 3.27}, "gap_eV": {"r²SCAN+rVV10": 4.66, "HSE06-D3(BJ)": 5.05}, "band_edges_from_the_vacuum_eV": {"r²SCAN+rVV10": {"highest_filled": -6.26, "lowest_empty": -1.6}, "HSE06-D3(BJ)": {"highest_filled": -6.92, "lowest_empty": -1.87}}, "dipole_e_Å": -0.94, "positions_Å": "N79 2.00 1.40 11.54; Si85 1.55 2.22 12.98; N94 2.19 3.80 13.13; N99 -0.14 2.35 12.94; F133 2.05 1.40 14.25"}, {"state": "the surface with 1 hfac on its Si atom and 1 F fewer", "formula": "Si₄₅C₅H₂₈N₆₀O₂F₁₄", "other_starts_relaxed_by_dft_lie_higher_by_eV": [0.18, 0.2], "bonded_neighbours_Å": {"Si85": "N99 1.69, N94 1.71, N79 1.72, O141 1.69"}, "bonds_that_tie_it_to_the_surface_Å": {"Si85": [1.69, 1.71, 1.72]}, "ligands'_bonds_to_metal_atoms_Å": ["hfac: O141–Si85 1.69"], "rise_from_its_starting_place_Å": 0.01, "bader_charges_e": {"Si85": 3.25, "O141": -1.41, "O153": -1.16, "sum over the ligands": -0.88}, "gap_eV": {"r²SCAN+rVV10": 2.05, "HSE06-D3(BJ)": 3.09}, "band_edges_from_the_vacuum_eV": {"r²SCAN+rVV10": {"highest_filled": -6.12, "lowest_empty": -4.07}, "HSE06-D3(BJ)": {"highest_filled": -6.77, "lowest_empty": -3.69}}, "dipole_e_Å": -0.82, "positions_Å": "N79 1.99 1.40 11.56; Si85 1.53 2.23 12.99; N94 2.19 3.81 13.14; N99 -0.16 2.35 12.94; O141 2.04 1.41 14.38; C142 2.31 1.74 15.63; C143 1.38 2.72 16.34; F144 0.15 2.69 15.80; F145 1.84 3.97 16.25; F146 1.26 2.42 17.64; C147 3.35 1.25 16.35; C148 4.36 0.36 15.83; C149 5.52 0.04 16.81; F150 6.15 1.17 17.18; F151 5.03 -0.54 17.92; F152 6.40 -0.78 16.26; O153 4.38 -0.14 14.72; H154 3.44 1.57 17.38"}, {"state": "Hhfac", "formula": "C₅H₂O₂F₆", "bonded_neighbours_Å": {"H1": "O14 1.01"}, "bader_charges_e": {"H1": 0.65, "O14": -1.16}}, {"state": "HF", "formula": "HF", "bonded_neighbours_Å": {"H1": "F2 0.92"}, "bader_charges_e": {"H1": 0.72, "F2": -0.72}}]}, "notes_on_the_results": {"doubts": ["The crystal's own narrow channels run straight through the slab, to its held back. Its lowest empty level lies at its back."]}, "run_times": ["r²SCAN+rVV10 relaxation in our DFT code, with the learned potential PET-MAD choosing the steps, 4 runs (141 to 154 atoms): 68 to 87 s each on 16 vCPUs (AMD EPYC).", "r²SCAN+rVV10 single point in our DFT code, with a search for lower electronic states, 4 runs (141 to 154 atoms): 74 to 112 s each on 16 vCPUs (AMD EPYC).", "search for low forms with the learned potential PET-MAD and D3(BJ) (141 atoms): 2,377 s on 32 vCPUs (Intel Xeon).", "rev-vdW-DF2 single point in our DFT code, with a search for lower electronic states, 2 runs (141 to 154 atoms): 42 to 56 s each on 16 vCPUs (AMD EPYC).", "RPBE single point in our DFT code, with a search for lower electronic states, 2 runs (141 to 154 atoms): 34 s each on 16 vCPUs (AMD EPYC).", "HSE06-D3(BJ) single point in our DFT code, with a search for lower electronic states, 2 runs (141 to 154 atoms): 15 to 18 s each on one H200.", "ωB97M-V single point in our DFT code, with a search for lower electronic states, 2 runs (141 to 154 atoms): 32 to 35 s each on one H200.", "search for low forms with the learned potential PET-MAD and D3(BJ) (154 atoms): 1,588 s on 16 vCPUs (AMD EPYC).", "search for a molecule's low forms with the learned potential OrbMol-v2, 2 runs (2 to 15 atoms): 16 to 82 s each on 8 vCPUs (AMD EPYC).", "r²SCAN+rVV10 relaxation of a molecule in our DFT code, with the learned potential OrbMol-v2 choosing the steps, 2 runs (2 to 15 atoms): 12 to 27 s each on 16 vCPUs (AMD EPYC).", "r²SCAN+rVV10 single point of a molecule in our DFT code, with a search for lower electronic states (15 atoms): 29 s on 16 vCPUs (AMD EPYC).", "rev-vdW-DF2 single point of a molecule in our DFT code, with a search for lower electronic states (15 atoms): 20 s on 16 vCPUs (AMD EPYC).", "RPBE single point of a molecule in our DFT code, with a search for lower electronic states (15 atoms): 13 s on 16 vCPUs (AMD EPYC).", "HSE06-D3(BJ) single point of a molecule in our DFT code, with a search for lower electronic states (15 atoms): 19 s on one H200.", "ωB97M-V single point of a molecule in our DFT code, with a search for lower electronic states (15 atoms): 22 s on one H200.", "r²SCAN+rVV10 single point of a molecule in our DFT code, with a search for lower electronic states (2 atoms): 32 s on 8 vCPUs (AMD EPYC).", "rev-vdW-DF2 single point of a molecule in our DFT code, with a search for lower electronic states (2 atoms): 18 s on 8 vCPUs (AMD EPYC).", "RPBE single point of a molecule in our DFT code, with a search for lower electronic states (2 atoms): 9 s on 8 vCPUs (AMD EPYC).", "HSE06-D3(BJ) single point of a molecule in our DFT code, with a search for lower electronic states (2 atoms): 19 s on 8 vCPUs (AMD EPYC).", "ωB97M-V single point of a molecule in our DFT code, with a search for lower electronic states (2 atoms): 66 s on 8 vCPUs (AMD EPYC)."]}